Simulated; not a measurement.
{"formula": "BaIn2Te2S2", "space_group": "Cccm", "property": "band gap", "method": {"name": "HSE06, without phonons or spin–orbit coupling, but for the values that name the coupling", "program": "dft", "known_error": "In our tests on 150 semiconductors to which it gave 1 to 4 eV, HSE06 missed the measured gap by 0.3 eV on average, and was up to about 1 eV too narrow in ionic ones."}, "notes": ["HSE06's band edges were sought on its k-mesh, at points where the ground state's bands lie at or near their edges, and where its own levels pointed to a narrower gap. So a place that symmetry doesn't fix is usually taken from those bands, and is only rough.", "The change that spin–orbit coupling makes to the gap is from HSE06 made self-consistent with it.", "In our tests on 16 gaps under 4 eV, HSE06 with the coupling was 0.2 eV narrower than measured on average, and it can be 1 eV narrower in an ionic crystal.", "Coordinates of k are in the reciprocal axes of the conventional cell."], "structure": {"cell": {"a": 6.949, "b": 11.673, "c": 11.505}, "sites": [["Ba", "4a", 0, 0, 0.25], ["In", "8l", 0.015, 0.2716, 0], ["Te", "8k", 0.25, 0.25, 0.3182], ["S", "8l", 0.216, 0.0892, 0]], "relaxed_in": "r²SCAN+rVV10", "starting_structure": "a calculated one, made by putting other elements into a structure from the Materials Project or the Crystallography Open Database and relaxing it with the learned potential PET-OMat"}, "values": {"band_gap_eV": 2.51, "gap_type": "indirect", "valence_top_at": "Γ", "conduction_bottom_at": "near k = (0.55, 0, 0)", "least_direct_gap_eV": 2.73, "least_direct_gap_at": "near k = (0.29, 0.17, 0)", "band_gap_with_spin_orbit_eV": 2.4, "least_direct_gap_with_spin_orbit_eV": 2.66}, "ground_state": {"method": "r²SCAN+rVV10", "program": "dft", "energy_above_hull_meV_per_atom": 46, "band_gap_eV": 2.01, "band_gap_with_spin_orbit_eV": 1.93, "magnetic_order": "none"}, "run_times": {"this_property": ["HSE06 single point with band energies, 2 runs (14 atoms, bands at 2 k-points): 49 s (12 k-points) and 97 s (24 k-points) on 16 vCPUs (AMD EPYC).", "HSE06+SOC single point with band energies (14 atoms, 12 k-points, bands at 2 k-points): 13 min on 32 vCPUs (Intel Xeon).", "Together these used 7.7 vCPU-hours."]}}